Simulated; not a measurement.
{"material": "amorphous Si₇₄B₁₇Ge₉ oxide", "family": "silicate glasses and oxynitrides", "design": {"base": "Si", "second": "B", "second_percent": 17, "third": "Ge", "third_percent": 9, "fourth": null, "fourth_percent": 0, "nitrogen": 0}, "nominal_atomic_percent": {"B": 5.83, "Ge": 3.09, "O": 65.69, "Si": 25.39}, "method": "One cell of this glass, which learned potentials quenched from the melt and DFT then relaxed. One cell's values scatter about the glass's. Springs kept the hot anions from pairing. So fast a quench leaves more disorder than a real glass has, and the composition may really crystallise or unmix. VASP then calculated the cells in r²SCAN+rVV10 at one k-point, without spin. A cell counts as relaxed if no force is over 0.15 eV/Å. A learned potential proposes how the ions follow a strain or a field, and directions in which it slides are pinned. That can leave one cell's modulus a fifth too high. The moduli are Voigt's averages, an upper bound. Neighbours are counted within 1.32 times the cation's usual distance to its three nearest anions, and their means are over the cations. The mean bond length averages each kind of bond's median. The formation energy is from the elements' crystals and molecules, whose runs had their own cutoff and k-meshes, with no correction. The electrons' responses are plain r²SCAN's. The spectrum is of independent electrons on a finer mesh, with the empty bands raised by HSE06's shift. Tauc's line is fitted where α is 30,000 to 200,000 per cm, and no gap is given where it ends well below the cells' lowest transitions. The index is at 633 nm, from ε∞ in a finite field, with that spectrum's dispersion.", "check_against_measurements": {"summary": "Against measurements on dense films and bulk glasses of oxides and oxynitrides, this method's mean error, and its root-mean-square error in a change, were: density 1% low and 5% (45 cases); Young's modulus 18% low and 21% (29 cases); index 1% high and 3% (34 cases); dielectric constant κ 3% low and 37% (76 cases); Tauc gap 13% low and 23% (31 cases, and 1 with no value). Over amorphous materials of all sorts, they were 1% high and 2% for 50 bond lengths, and 1% high and 13% for 53 coordination numbers. No formation energy or thermal conductivity was compared.", "properties": {"density": {"bar": "met", "least_change_taken_as_resolved": "12%"}, "Young's modulus": {"bar": "missed, with an error in a change of 21% (23% among films), against a bar of 11% and 64% for predicting no change", "least_change_taken_as_resolved": "26%"}, "refractive index": {"bar": "missed, with an error in a change of 4.1% among films, against a bar of 3.5% and 19% for predicting no change", "least_change_taken_as_resolved": "7%"}, "dielectric constant κ": {"bar": "missed, with an error in a change of 37% (45% among films), against a bar of 15% and 90% for predicting no change", "least_change_taken_as_resolved": "57%"}, "Tauc gap": {"bar": "missed, with an error in a change of 23%, against a bar of 9% and 39% for predicting no change", "least_change_taken_as_resolved": "26%"}, "mean bond length": {"bar": "missed, with an error in a change of 2.7% among films, against a bar of 2% and 22% for predicting no change", "least_change_taken_as_resolved": "4%"}, "mean coordination number": {"bar": "missed, with an error in a change of 13% (15% among films), against a bar of 10% and 69% for predicting no change", "least_change_taken_as_resolved": "17%"}}}, "atoms_in_the_cell": {"B": 6, "Ge": 3, "O": 65, "Si": 25}, "density_g_per_cm3": 2.12, "youngs_modulus_gpa": 61.021, "mean_coordination": 3.824, "mean_bond_length_angstrom": 1.597, "formation_energy_ev_per_atom": -2.79, "static_dielectric_constant": 3.555, "refractive_index": 1.436, "tauc_gap_ev": 6.506, "bulk_modulus_gpa": 36.514, "shear_modulus_gpa": 24.979, "electronic_dielectric_constant": 2.043, "hse06_gap_between_levels_at_gamma_ev": 7.044, "failures": [], "structure_from_the_learned_potential": {"cubic_cell_side_angstrom": 11.661, "positions_angstrom": {"B": [[5.286, 7.676, 3.185], [6.873, 6.73, 1.599], [1.395, 2.73, 6.171], [0.847, 4.243, 2.33], [10.957, 5.608, 0.559], [9.022, 1.079, 3.122]], "Ge": [[11.25, 11.348, 3.903], [5.655, 9.998, 9.703], [0.787, 9.014, 2.446]], "O": [[11.028, 5.251, 10.887], [9.362, 4.193, 6.251], [4.224, 8.484, 3.405], [7.558, 6.04, 2.568], [6.515, 10.299, 8.195], [8.287, 8.08, 8.506], [6.342, 3.329, 9.133], [11.163, 9.078, 1.274], [1.939, 6.771, 5.189], [4.471, 8.883, 9.091], [7.07, 4.744, 4.875], [6.596, 9.273, 10.978], [4.456, 9.581, 6.493], [0.861, 7.085, 7.561], [0.006, 4.864, 1.457], [2.203, 2.463, 7.246], [1.848, 2.494, 4.899], [8.944, 1.579, 4.403], [8.581, 5.103, 10.192], [6.973, 3.053, 6.68], [5.76, 7.483, 1.909], [2.292, 9.74, 2.031], [9.161, 9.518, 10.637], [10.177, 6.672, 0.976], [9.726, 1.782, 7.024], [5.081, 11.502, 10.325], [8.452, 6.815, 4.96], [6.477, 6.482, 9.546], [10.286, 6.229, 8.455], [6.039, 7.658, 7.25], [11.122, 6.105, 4.458], [3.326, 0.648, 0.412], [8.041, 11.574, 6.216], [10.772, 8.769, 8.632], [0.19, 9.729, 3.924], [4.788, 1.771, 7.564], [1.074, 2.904, 2.287], [2.956, 1.032, 9.335], [3.335, 1.613, 2.856], [10.393, 7.852, 6.191], [8.496, 8.841, 1.313], [9.049, 10.706, 8.393], [7.695, 11.259, 0.561], [9.908, 0.067, 2.816], [2.885, 11.653, 6.883], [5.706, 1.284, 1.557], [1.502, 4.911, 3.338], [10.689, 11.611, 5.522], [1.893, 9.195, 6.385], [4.648, 2.414, 10.81], [0.155, 3.273, 6.402], [6.24, 4.498, 11.366], [10.376, 3.716, 8.708], [8.22, 1.594, 2.157], [9.895, 8.05, 3.328], [1.125, 7.346, 2.743], [7.319, 6.686, 0.328], [3.065, 10.564, 4.48], [3.453, 7.273, 7.282], [7.226, 1.072, 8.401], [0.958, 0.583, 3.354], [4.526, 10.914, 2.358], [7.259, 2.063, 11.353], [7.592, 5.619, 7.38], [5.868, 7.058, 4.255]], "Si": [[10.968, 7.471, 7.681], [10.367, 3.269, 7.136], [7.156, 6.956, 8.157], [6.29, 2.29, 7.91], [3.527, 9.896, 3.08], [10.081, 5.077, 9.572], [1.823, 1.937, 3.374], [4.202, 0.739, 1.796], [7.22, 6.164, 4.152], [7.694, 11.326, 7.788], [7.172, 5.676, 10.757], [7.755, 4.418, 6.31], [9.903, 8.108, 1.697], [2.033, 7.581, 6.587], [4.63, 8.354, 7.54], [9.335, 0.814, 5.794], [1.001, 6.304, 3.968], [9.986, 7.231, 4.737], [9.294, 9.252, 9.051], [3.95, 0.966, 10.614], [7.973, 9.746, 0.059], [7.221, 1.09, 0.989], [3.23, 1.318, 7.745], [3.063, 10.279, 6.064], [6.129, 3.034, 10.706]]}}, "structure_relaxed_by_dft": {"cubic_cell_side_angstrom": 11.662, "positions_angstrom": {"B": [[5.286, 7.694, 3.184], [6.881, 6.762, 1.594], [1.395, 2.731, 6.171], [0.834, 4.237, 2.327], [10.955, 5.614, 0.558], [9.027, 1.065, 3.128]], "Ge": [[11.255, 11.334, 3.912], [5.65, 9.992, 9.712], [0.781, 9.007, 2.447]], "O": [[11.025, 5.273, 10.881], [9.369, 4.193, 6.244], [4.213, 8.488, 3.41], [7.561, 6.065, 2.566], [6.516, 10.292, 8.206], [8.291, 8.074, 8.516], [6.361, 3.327, 9.137], [11.156, 9.085, 1.276], [1.94, 6.78, 5.179], [4.467, 8.884, 9.08], [7.079, 4.748, 4.869], [6.585, 9.264, 10.99], [4.46, 9.582, 6.479], [0.864, 7.089, 7.554], [11.661, 4.86, 1.45], [2.214, 2.468, 7.24], [1.833, 2.488, 4.895], [8.955, 1.569, 4.412], [8.578, 5.112, 10.183], [6.982, 3.053, 6.681], [5.775, 7.527, 1.906], [2.285, 9.74, 2.028], [9.152, 9.502, 10.653], [10.174, 6.677, 0.98], [9.73, 1.781, 7.027], [5.091, 11.508, 10.323], [8.451, 6.83, 4.964], [6.469, 6.48, 9.542], [10.289, 6.228, 8.444], [6.049, 7.665, 7.243], [11.12, 6.117, 4.472], [3.328, 0.649, 0.409], [8.045, 11.56, 6.222], [10.781, 8.764, 8.654], [0.195, 9.711, 3.94], [4.794, 1.777, 7.566], [1.064, 2.895, 2.289], [2.964, 1.037, 9.333], [3.331, 1.612, 2.853], [10.389, 7.873, 6.201], [8.484, 8.835, 1.327], [9.049, 10.701, 8.409], [7.683, 11.254, 0.562], [9.917, 0.052, 2.818], [2.899, 11.659, 6.881], [5.704, 1.283, 1.549], [1.483, 4.904, 3.343], [10.687, 11.592, 5.534], [1.898, 9.2, 6.386], [4.663, 2.411, 10.812], [0.156, 3.277, 6.41], [6.249, 4.5, 11.373], [10.369, 3.72, 8.709], [8.215, 1.58, 2.168], [9.898, 8.058, 3.333], [1.114, 7.338, 2.735], [7.327, 6.698, 0.32], [3.058, 10.576, 4.474], [3.461, 7.273, 7.267], [7.23, 1.068, 8.4], [0.96, 0.568, 3.361], [4.525, 10.913, 2.354], [7.272, 2.063, 11.357], [7.599, 5.62, 7.375], [5.866, 7.063, 4.254]], "Si": [[10.974, 7.478, 7.685], [10.37, 3.27, 7.137], [7.158, 6.956, 8.156], [6.298, 2.29, 7.911], [3.52, 9.898, 3.078], [10.08, 5.084, 9.569], [1.816, 1.929, 3.374], [4.202, 0.738, 1.795], [7.222, 6.175, 4.153], [7.695, 11.317, 7.795], [7.172, 5.684, 10.757], [7.761, 4.418, 6.306], [9.899, 8.11, 1.701], [2.037, 7.584, 6.579], [4.637, 8.356, 7.528], [9.338, 0.804, 5.804], [0.995, 6.303, 3.967], [9.986, 7.248, 4.747], [9.298, 9.246, 9.067], [3.955, 0.968, 10.613], [7.962, 9.738, 0.071], [7.223, 1.088, 0.991], [3.237, 1.323, 7.744], [3.066, 10.286, 6.057], [6.142, 3.037, 10.709]]}}, "run_times": ["melt and quench on the learned potential PET-MAD-S 1.6 (with VASP's single points, to correct its pressure), 6 runs (99 to 102 atoms): 6,474 to 9,592 s each on 4 vCPUs (AMD EPYC).", "r²SCAN+rVV10 relaxation in VASP, 6 runs (99 to 102 atoms): 583 to 1,943 s each on 16 vCPUs (AMD EPYC).", "r²SCAN response to a field in VASP, 4 runs (99 to 102 atoms): 1,254 to 2,352 s each on 16 vCPUs (AMD EPYC, Intel Xeon).", "r²SCAN+rVV10 force constants in VASP, 4 runs (99 to 102 atoms): 977 to 1,441 s each on 16 vCPUs (AMD EPYC).", "r²SCAN+rVV10 elastic constants in VASP, 6 runs (99 to 102 atoms): 1,922 to 2,957 s each on 16 vCPUs (AMD EPYC).", "HSE06 levels in VASP, 4 runs (99 to 102 atoms): 161 to 181 s each on 16 vCPUs (AMD EPYC, Intel Xeon).", "r²SCAN optical spectrum in VASP, 4 runs (99 to 102 atoms): 696 to 1,781 s each on 16 vCPUs (AMD EPYC).", "r²SCAN response to a field in VASP (again, by damped steps, as the Born charges had missed their sum rule), 3 runs (99 to 102 atoms): 2,292 to 2,994 s each on 16 vCPUs (AMD EPYC)."]}